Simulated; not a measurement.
{"formula": "LiAlSi2O6", "space_group": "C2/c", "property": "the elastic constants, and the bulk, shear and Young's moduli, in HSE06+D3", "method": {"name": "small strains in HSE06, starting from the crystal as relaxed in HSE06+D3", "program": "dft", "run_in": "HSE06+D3", "as_run": ["The DFT code strained the relaxed crystal in HSE06+D3. Its stresses are corrected for a coarse k-mesh by runs of r²SCAN+rVV10."], "in_general": "The crystal is relaxed in HSE06, with D3 dispersion if its ground state is in HSE06+D3 or has layers, chains or molecules, and strained slightly along each independent direction, in its magnetic order. Each cell's atoms are relaxed on a coarse k-mesh, and r²SCAN's change of stress on a fine one corrects for that, except in magnetic, correlated or nearly gapless insulators. The moduli are Hill's means at 0 K. The DFT code relaxes the crystal and each strained cell's atoms, and gives the stresses. Our own scripts combine them and fit the constants."}, "notes": ["The DFT code strained the relaxed crystal in HSE06+D3. Its stresses are corrected for a coarse k-mesh by runs of r²SCAN+rVV10."], "values": {"bulk_modulus_in_HSE06+D3_in_GPa": 153, "shear_modulus_in_HSE06+D3_in_GPa": 87, "Young's_modulus_in_HSE06+D3_in_GPa": 220}, "structure": {"cell": {"a": 9.438, "b": 8.309, "c": 5.186, "beta": 110.47}, "sites": [["Li", "4e", 0, 0.2279, 0.25], ["Al", "4e", 0, 0.592, 0.25], ["Si", "8f", 0.2064, 0.0941, 0.741], ["O", "8f", 0.1089, 0.416, 0.1427], ["O", "8f", 0.1357, 0.269, 0.7008], ["O", "8f", 0.1433, 0.0173, 0.4338]], "relaxed_in": "HSE06+D3", "starting_structure": "a measured one from the Crystallography Open Database"}, "notes_on_the_results": {"notes": ["Elastic constants in GPa (atoms relaxed under strains of about 1%, x along a and y in the plane of a and b): C₁₁ = 237, C₁₂ = 102, C₁₃ = 114, C₂₂ = 236, C₂₃ = 94.7, C₃₃ = 291, C₄₄ = 105, C₅₅ = 108, C₆₆ = 88.7, C₁₅ = 35.5, C₂₅ = 0.7, C₃₅ = −14.5, C₄₆ = 0.3.", "A polycrystal, by Hill's mean: bulk modulus 153 GPa, shear modulus 87.3 GPa, Young's modulus 220 GPa, Poisson's ratio 0.26.", "Held at the hybrid's lattice and not its own, and with its atoms relaxed, r²SCAN+rVV10 gives a bulk modulus of 160 GPa and a shear modulus of 88.7 GPa."]}, "run_times": {"this_calculation": ["r²SCAN+rVV10 relaxation in a fixed cell for the elastic constants, 9 runs (20 atoms, 96 k-points): from 38 s to 2.6 min (both of those: 8 steps) on 16 vCPUs, summing to 12 min.", "HSE06+D3 relaxation in a fixed cell for the elastic constants, 8 runs (20 atoms, 18 k-points): from 75 s to 5.3 min (both of those: 7 steps) on 16 vCPUs, summing to 23 min.", "r²SCAN+rVV10 single point for the elastic constants, 12 runs (20 atoms): from 10 s (18 k-points) to 24 s (96 k-points) on 4 vCPUs (Intel Xeon), summing to 3.0 min.", "r²SCAN+rVV10 single point for the elastic constants, 4 runs (20 atoms, 96 k-points): 4 to 6 s each on 16 vCPUs (AMD EPYC), summing to 21 s.", "Together these used 9.6 vCPU-hours."]}}